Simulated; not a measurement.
{"formula": "Zn2Si2AsP3", "space_group": "C2", "property": "dielectric response", "method": {"name": "r²SCAN perturbation theory, at 0 K", "program": "dft", "known_error": "In our tests against measurements, in r²SCAN, electronic permittivities of main-group and closed-shell compounds were typically 4% too high (65 crystals), and static ones under 20 were 4% off (85, mostly measured at room temperature)."}, "notes": ["In our tests on crystals that have gaps under 1.5 eV and no Pb or Bi, the electronic permittivity was up to 40% off.", "The indices and the reflectance, at normal incidence, hold well below the gap and above the vibrations, and the polarisability is by Clausius and Mossotti's relation. A single permittivity is a mean over directions, and the single index and the reflectance follow from the mean electronic permittivity. The principal indices are listed lowest first, and the birefringence is their spread.", "Tensors have x along a and y in the plane of a and b, and a Born tensor is that of the atom at its site's listed position, with a row for each direction of the field. An element's sites are numbered in the structure's order.", "The listed frequencies are harmonic, at Γ and transverse, with each degenerate set given once. Stability away from Γ wasn't calculated.", "The static permittivity is for a cell that keeps its shape, so it leaves out any part from a piezoelectric strain.", "The remaining notes are on the crystal's structure and ground state.", "The gap in r²SCAN is typically 20 to 30% too narrow, by our tests."], "caution": "Some of these results are doubtful; see the notes after them.", "values": {"static_permittivity": 11.6, "electronic_permittivity": 9.84, "ionic_permittivity": 1.72, "refractive_index": 3.14, "principal_refractive_indices": [3.128, 3.131, 3.153], "birefringence": 0.025, "reflectance_below_the_gap": 0.267, "electronic_polarisability_Å3_per_formula_unit": 27.8, "static_permittivity_tensor": [[11.6, 0, 0], [0, 11.6, 0], [0, 0, 11.5]], "electronic_permittivity_tensor": [[9.94, 0, 0.02], [0, 9.8, 0], [0.02, 0, 9.79]], "born_charges_e": [{"site": "Zn", "mean": 1.67, "tensor": [[1.55, -0.03, -0.12], [-0.06, 1.77, 0.03], [-0.11, -0.04, 1.69]]}, {"site": "Si", "mean": 2.11, "tensor": [[2.22, -0.05, 0.11], [0.02, 2.02, -0.17], [0.07, 0.06, 2.09]]}, {"site": "As", "mean": -1.64, "tensor": [[-1.6, 0, 0.06], [0, -1.6, 0], [-0.04, 0, -1.73]]}, {"site": "P1", "mean": -2.0, "tensor": [[-2.21, 0, 0.04], [0, -1.9, 0], [0.12, 0, -1.9]]}, {"site": "P2", "mean": -1.96, "tensor": [[-1.87, -0.1, -0.04], [-0.16, -2.04, -0.1], [0, -0.04, -1.97]]}], "infrared_active_frequencies_cm-1": [100, 102, 130, 138, 167, 184, 223, 235, 250, 293, 316, 319, 331, 334, 348, 421, 432, 457, 457, 477, 484], "permittivity_that_each_adds": [0.0, 0.0, 0.0, 0.01, 0.07, 0.11, 0.05, 0.1, 0.08, 0.01, 0.01, 0.09, 0.0, 0.1, 0.17, 0.04, 0.07, 0.24, 0.0, 0.27, 0.28], "other_optical_frequencies_cm-1": [], "highest_polar_longitudinal_frequency_cm-1": 505}, "structure": {"cell": {"a": 11.867, "b": 5.424, "c": 5.443, "beta": 116.99}, "sites": [["Zn", "4c", 0.1287, 0, 0.8704], ["Si", "4c", 0.1269, 0.5136, 0.3824], ["As", "2a", 0, 0.2698, 0], ["P", "2b", 0, 0.7427, 0.5], ["P", "4c", 0.2499, 0.7595, 0.268]], "relaxed_in": "r²SCAN", "starting_structure": "a calculated one from the Materials Project"}, "ground_state": {"method": "r²SCAN", "program": "dft", "energy_above_hull_meV_per_atom": 4, "magnetic_order": "none"}, "notes_on_the_results": {"notes": ["The k-mesh may be coarse for the vibrations. It wasn't refined further, since a small error in their forces would change the static permittivity by under 4%.", "The least direct gap is only 1.49 eV in r²SCAN, whose gaps are usually too narrow, so the electronic permittivity and the figures that follow from it may be too large. In our tests r²SCAN's ε∞ was 7% above measurement in GaAs, but 29% in Cu₂O, whose band edge has d states.", "Of the 1.72 that the ions add to the mean permittivity, 0.28 comes from the vibration at 484 cm⁻¹ (kinetic energy 51% Si and 49% P), 0.27 from that at 477 cm⁻¹ (55% Si and 44% P) and 0.24 from that at 457 cm⁻¹ (60% Si and 39% P). The lowest vibration that adds 0.1 or more is at 184 cm⁻¹ (39% Zn, 30% P and 29% Si), and adds 0.11. The polar vibrations' mean frequency, weighted by what each adds and taken over inverse squares, is 311 cm⁻¹. That leaves out those under 167 cm⁻¹, which together add only 0.02.", "The lowest optical vibration's kinetic energy is 66% Zn, 16% P and 13% As, and the highest one's 51% Si and 49% P."]}, "run_times": {"this_property": ["r²SCAN DFPT Γ-point phonons, permittivity and Born charges with their ground state (8 atoms, 128 k-points, 320-point k-mesh for the field's response in a reduced basis): 3.0 min on 16 vCPUs (Intel Xeon)."]}}